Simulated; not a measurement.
{"formula": "Mn3Fe", "space_group": "I4/mmm", "property": "phonon-limited electrical resistivity", "method": {"name": "An attempt at harmonic phonons and their coupling to each spin's electrons by linear response in PBEsol, without spin–orbit coupling, and then at the Boltzmann equation with the spins held as they came out, whose result our own script scales to the converged plasma energies", "program": "dft"}, "notes": ["Its metals are perfectly ordered here, and a real alloy of them may not be. The resistivity is the ordered model's. Scattering by disorder is left out, and can far outweigh the phonons', so the disordered alloy's may be many times higher.", "Magnons and disorder of the spins are left out. They add to the resistivity and mix the two spins' currents, the more so the nearer the ordering temperature is, which isn't calculated here.", "These numbers are for spins that are held in order, which can itself make directions differ. If the real crystal orders only below 300 K, or not at all, then at 300 K its current isn't polarised, and any disordered moments may scatter more than the phonons do.", "It's in PBEsol since we don't run r²SCAN's linear response on magnets.", "The remaining notes are on the crystal's structure and ground state.", "r²SCAN puts the magnetic metals Cr, Fe and Co too low in energy beside many of their compounds, so one that has been made can seem unstable, most of all where that element is among its competing phases.", "r²SCAN can give a metal moments that are too large, or that the real one lacks, and can choose the wrong order.", "r²SCAN's large moments on Mn made several metals' volumes over 5% too large in our tests."], "caution": "Some of these results are doubtful; see the notes after them.", "structure": {"cell": {"a": 3.84, "c": 14.484}, "sites": [["Mn", "4c", 0, 0.5, 0], ["Mn", "4d", 0, 0.5, 0.25], ["Mn", "4e", 0, 0, 0.1264], ["Fe", "4e", 0, 0, 0.378]], "relaxed_in": "r²SCAN", "starting_structure": "a calculated one from the Alexandria database"}, "values": {"resistivity_300K_microohm_cm": null}, "ground_state": {"method": "r²SCAN", "program": "dft", "energy_above_hull_meV_per_atom": 57, "magnetic_order": "ferrimagnetic", "kind_of_order_is_decided_in_this_method": false}, "notes_on_the_results": {"notes": ["No value is given. PBEsol loses or turns 78% of its moments, so the response would be of another state than the ground state's. Either state may be the real one.", "The run's numbers follow all the same. They may be far off.", "The DFT code relaxed the crystal again in PBEsol, starting from the ground state's magnetic order, where its volume is 21.4% smaller and its cell's proportions change by 5%. The moments within its atoms' spheres are 64% below the ground state's, and its net moment is 0.19 μB per formula unit, against the ground state's 5.49. Linear response gave its harmonic phonons and their coupling to each spin's electrons, on a mesh that stands for a supercell 14 Å wide.", "With the spins held as they came out, the Boltzmann equation gives a perfect crystal 22.1 μΩ cm from phonons at 300 K, as the inverse of its mean conductivity. It is 21.4 in the plane of a and b, and 23.5 along c. The mean free path, weighted by the current, is 3.01 nm.", "Carriers, in PBEsol: those of one spin have a plasma energy of 4.49 eV and 0.48 states per eV per atom, with λ = 0.66 and λ_tr = 0.71. Those of the other have a plasma energy of 4.50 eV and 0.76 states per eV per atom, with λ = 0.92 and λ_tr = 1.01. λ_tr counts each collision by how much it turns the current.", "By Ziman's formula, each spin's conductivity goes as its plasma energy squared over λ_tr. If only phonons scatter, and no collision flips a spin, the current's spin polarisation is then 17% in size, and has no sign, since neither spin is clearly the majority.", "By Drude's formula, the resistivity is scaled from the plasma energies on the Fermi surface's mesh to the converged ones. On half as many points along each axis of that mesh, it differs by up to 1%. For any spin that carries much of the current, the full mesh's density of states is within 3% of the converged one. The phonons' own mesh wasn't refined. The phonons were calculated directly at none of the wavevectors that would double the primitive cell, so an instability there could be missed.", "The remaining notes are on the crystal's structure and ground state.", "Another structure of this formula, one built by analogy with a form of FeNi₃, in space group P4/mmm, lies 8 meV per atom below the crystal.", "The magnetic order is undecided, since the lowest states are too close to rank with confidence."], "on_the_method": {"known_error": "It leaves out magnons and disorder of the spins, and in our tests it gave 0.24 to 0.79 times the measured resistivities of seven magnets that are ordered at 300 K, and Fe's current a polarisation of 21%, against 77% measured in a film (arXiv:2412.20531). Those runs had passed the checks that this one failed."}}, "run_times": {"this_property": ["PBEsol single point, 2 runs (8 atoms, spin-polarised): 9 s (100 k-points) and 20 s (1,125 k-points) on 4 vCPUs (Intel Xeon).", "PBEsol relaxation, 2 runs (8 atoms, spin-polarised): 13 s (400 k-points, 8 steps) and 20 s (512 k-points, 5 steps) on 4 vCPUs.", "PBEsol DFPT electron–phonon coupling with its ground state and Boltzmann resistivity (8 atoms, 200 k-points, 25-point q-mesh, 5,400-point fine k- and q-mesh, spin-polarised): 81 min on 60 vCPUs (Intel Xeon).", "Together these used 81 vCPU-hours."]}}